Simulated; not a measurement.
{"formula": "Cs5Nb2S4Br9", "space_group": "Immm", "property": "band gap", "method": {"name": "HSE06, without phonons or spin–orbit coupling, but for the values that name the coupling", "program": "dft", "known_error": "We have no test on such crystals, and in our tests on other compounds of early transition metals HSE06 was usually wider than the measured gap, mostly an edge of absorption, by 0.4 to 1.0 eV."}, "notes": ["Coordinates of k are in the reciprocal axes of the conventional cell."], "values": {"band_gap_eV": 2.77, "gap_type": "direct", "valence_top_at": "zone-boundary point k = (0.5, 0.5, 0)", "conduction_bottom_at": "zone-boundary point k = (0.5, 0.5, 0)", "least_direct_gap_eV": 2.77, "band_gap_with_spin_orbit_eV": 2.76}, "structure": {"cell": {"a": 7.421, "b": 10.999, "c": 16.465}, "sites": [["Cs", "2a", 0, 0, 0], ["Cs", "8l", 0, 0.2754, 0.3409], ["Nb", "4j", 0.5, 0, 0.4122], ["S", "8n", 0.2389, 0.4085, 0], ["Br", "2b", 0, 0.5, 0.5], ["Br", "8l", 0, 0.2525, 0.1282], ["Br", "8m", 0.2547, 0, 0.2914]], "relaxed_in": "r²SCAN+rVV10", "starting_structure": "a calculated one from the Materials Project"}, "ground_state": {"method": "r²SCAN+rVV10", "program": "dft", "energy_above_hull_meV_per_atom": 0, "band_gap_eV": 1.98, "magnetic_order": "none"}, "notes_on_the_results": {"notes": ["The gap with spin–orbit coupling is HSE06's, less the 0.01 eV that the coupling takes from the gap in r²SCAN on this structure."]}, "run_times": {"this_property": ["HSE06 single point with band energies (20 atoms, 16 k-points, bands at 3 k-points): 30 s on 32 vCPUs (AMD EPYC).", "r²SCAN single point (20 atoms, 16 k-points): 12 s on 4 vCPUs (AMD EPYC).", "r²SCAN single point (20 atoms, 72 k-points): 11 s on 16 vCPUs (AMD EPYC).", "r²SCAN single point with band energies, 2 runs (20 atoms, 16 k-points): 14 s (bands at 35 k-points) and 14 s (bands at 16 k-points) on 16 vCPUs (AMD EPYC).", "r²SCAN+SOC single point with band energies (20 atoms, 16 k-points, with a search for the band edges over many further k-points): 30 s on 16 vCPUs (AMD EPYC).", "Together these used 35 vCPU-minutes.", "Of these, the runs added for a study of the band edges with spin–orbit coupling (methods run: r²SCAN, r²SCAN+SOC) used 19 vCPU-minutes.", "A calculation may also rest on runs that weren't added for it."]}}